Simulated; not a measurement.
{"material": "amorphous SiO₂/largely crystalline HfO₂ with an oxide layer of 75% Al and 25% Nb", "family": "dipole layers between amorphous silica and largely crystalline hafnia", "design": {"dopant": "Nb", "codopant": "Al", "share": 75}, "added_cations_1e14_per_cm2": {"Al": 5.44, "Nb": 1.81}, "method": "Learned potentials made this structure. NEP89 quenched the two films, and PET-MAD relaxed them, and then, with every mass set to 25 u, melted the middle of the stack at 5000 K, held it at 3200 K for 4.5 ps, cooled it to 1400 K in 9 ps and then to 100 K, and relaxed it. r²SCAN at 500 eV (PAW, Γ point, dipole correction) then relaxed it for up to 12 steps, towards 0.12 eV/Å. Atoms tagged 0 stayed where the potentials put them, and those tagged 2 moved as one body. The undoped stacks' and crystalline oxides' values were calculated beforehand in the DFT code, with the same PAW files. A threshold shift is the vacuum step of a blank, which is the same stack with a layer of HfO₂, less this stack's.", "check_against_measurements": "This method missed its check: for six elements, differences between mean shifts were 0.32 V off, where 0.25 was allowed and predicting no change gives 0.44. That supports a large change's direction, and not its size. The other quantities are unchecked. Measured with Al alone, in other stacks: +40 mV for each 10¹⁴/cm² (Suarez-Segovia et al., IEEE Electron Device Letters), and +0.12 V for 0.56 nm of its oxide (Zheng et al., IEEE Transactions on Electron Devices, 2022). No measured shift was compared for Nb.", "limits": "There is no silicon channel, gate metal or fixed charge, and the layer was put at the interface by hand. The potentials have no explicit long-range electrostatics. PET-MAD's energies favour large dipoles more than r²SCAN's do, so it probably exaggerates differences between layers. The slab's free faces can set its gap. The melt's height is fixed by an assumed volume for each oxide, which the added thickness mostly repeats.", "note": "This is one small glass. Its step scatters from glass to glass by 0.6 to 1.2 V, depending on the layer, so only the mean of many is a prediction. A state's shares are as the DFT code divides it among the atoms, and another division would give other shares.", "zero_of_the_shifts": "The blank only adds HfO₂ to HfO₂, which should shift nothing, yet its vacuum step lies 0.26 ± 0.05 V from that of the stack with no layer, for an unknown cause. So the zero of these shifts is unsure by about that much, and those from the blank were mostly more negative than the measured ones.", "threshold_shift_of_all_cells_V": {"mean": 0.291, "standard_error": 0.074, "cells": 128, "mean_from_the_stack_with_no_layer": 0.556}, "r2SCAN": {"vacuum_step_hafnia_less_silica_eV": -2.879, "slab_gap_eV": 2.644, "highest_filled_state_shares": {"Si": 0.03, "O": 0.96, "Hf": 0.0, "Nb": 0.0, "Al": 0.01}, "lowest_empty_state_shares": {"Si": 0.01, "O": 0.32, "Hf": 0.03, "Nb": 0.63, "Al": 0.0}, "threshold_shift_V": 0.858, "largest_force_left_eV_per_angstrom": 0.041, "dopants": {"Al": {"effective_coordination_number": 3.97, "oxygen_bond_angstrom": 1.773, "share_of_its_oxygens_on_Si": 0.32, "share_of_its_oxygens_on_Hf": 0.63}, "Nb": {"effective_coordination_number": 4.57, "oxygen_bond_angstrom": 1.902, "share_of_its_oxygens_on_Si": 0.38, "share_of_its_oxygens_on_Hf": 0.62}}, "Si_O_Si_bridges": 40, "oxygens_on_one_Si": 16, "O_O_bonds": 0}, "structure_from_the_learned_potentials": {"cell_angstrom": [10.5, 10.5, 28.0], "elements": "Si O O Si O O Si O O O O O O O O O O O Si Si O Si O O O O Si Si O O Si O O Si Si O Si O Si Si O O O O Si Si O O O O O O O Si Si O O O Si Si Si O O Si O O O Si O O O Si O Hf Hf O Hf O O O Hf O O Hf O O O O O O Hf Hf Hf O O O O Hf O Hf Hf O O Hf Hf O O Hf O Hf Hf O Hf O Hf O Hf O O O O O Hf O O Hf O O O Hf O O O O O O O O O O O Hf O Hf O Nb Al O Al O O Al Al O Al O O Al O O O O Nb O O O", "tags": "1101100101110010011011110110010001000101000001111001001000110110100010101112221221122122211212112222111212211222211211112211221211212112212211121111111111111111111111", "positions_angstrom": [[4.459, 10.304, 11.191], [3.396, 6.712, 9.527], [6.627, 9.704, 5.148], [10.065, 10.227, 11.714], [5.469, 6.565, 12.349], [6.718, 4.893, 7.342], [4.509, 2.993, 8.055], [5.879, 2.911, 8.878], [7.6, 8.615, 7.439], [0.41, 5.312, 17.156], [4.787, 8.857, 11.879], [7.409, 10.323, 9.511], [5.556, 5.339, 5.004], [1.045, 4.351, 5.665], [4.114, 9.913, 9.656], [8.348, 3.036, 8.005], [1.243, 9.675, 5.278], [7.561, 4.77, 9.862], [2.038, 6.507, 10.414], [0.204, 8.68, 6.055], [7.48, 7.911, 11.996], [7.36, 0.77, 10.866], [3.184, 0.545, 11.832], [0.932, 7.538, 9.906], [4.457, 6.346, 7.124], [7.459, 8.478, 14.539], [1.004, 9.207, 15.721], [7.862, 9.688, 6.224], [9.864, 2.401, 5.968], [1.56, 4.995, 10.119], [4.021, 10.445, 8.164], [7.293, 3.114, 5.556], [2.915, 6.08, 5.031], [0.954, 3.517, 9.666], [3.371, 5.82, 8.187], [4.822, 3.277, 6.475], [7.117, 3.914, 8.585], [7.656, 2.307, 10.855], [1.555, 5.878, 5.921], [5.999, 7.855, 11.391], [3.652, 4.265, 8.604], [3.831, 10.454, 5.044], [1.917, 5.953, 7.502], [3.85, 1.557, 8.254], [6.113, 4.17, 6.003], [1.947, 1.604, 11.833], [6.248, 7.958, 9.778], [9.459, 4.203, 15.373], [5.816, 0.634, 11.406], [1.891, 1.73, 5.897], [5.171, 9.845, 7.182], [0.53, 0.945, 12.181], [8.015, 0.734, 6.713], [0.844, 2.901, 6.401], [8.886, 7.114, 18.507], [9.223, 9.119, 5.546], [2.683, 10.059, 7.329], [0.941, 3.118, 8.015], [10.445, 8.622, 9.243], [7.51, 8.748, 9.062], [2.395, 0.167, 5.842], [2.544, 6.861, 11.94], [8.496, 0.124, 11.841], [8.362, 2.306, 6.534], [10.209, 9.012, 12.747], [4.749, 7.971, 5.125], [0.517, 7.113, 5.663], [4.431, 6.442, 5.51], [8.934, 8.085, 9.474], [0.293, 8.938, 7.662], [1.931, 2.432, 10.445], [5.069, 9.499, 5.583], [7.639, 7.167, 19.551], [9.408, 3.851, 17.439], [9.328, 0.002, 17.411], [3.798, 8.938, 21.176], [4.916, 7.19, 21.465], [6.281, 0.187, 22.938], [0.755, 9.498, 17.338], [3.797, 5.443, 21.177], [4.914, 0.188, 21.462], [2.674, 4.181, 16.137], [10.199, 1.914, 17.364], [7.579, 8.932, 22.566], [3.798, 1.94, 21.175], [2.529, 6.996, 18.535], [9.049, 5.436, 21.177], [6.325, 1.932, 20.979], [8.724, 0.182, 22.988], [4.34, 4.639, 13.429], [0.394, 5.814, 15.127], [2.331, 8.937, 22.57], [1.395, 5.364, 18.907], [3.474, 3.69, 22.989], [3.386, 9.157, 17.482], [2.507, 3.67, 18.821], [8.723, 3.681, 22.987], [4.913, 3.691, 21.463], [8.728, 7.184, 22.994], [7.576, 1.932, 22.564], [6.602, 1.794, 18.98], [7.902, 0.255, 18.906], [5.675, 2.117, 17.275], [2.328, 1.939, 22.565], [4.226, 7.288, 17.289], [1.032, 3.689, 22.939], [9.05, 8.932, 21.176], [1.836, 9.119, 18.982], [9.431, 6.85, 14.17], [10.168, 7.184, 21.468], [10.164, 3.684, 21.464], [1.079, 8.927, 20.986], [7.579, 5.433, 22.566], [5.406, 0.1, 19.339], [6.668, 8.997, 18.931], [3.48, 7.191, 22.996], [1.37, 1.785, 18.83], [5.974, 8.372, 17.073], [3.993, 7.133, 15.069], [7.702, 3.519, 18.51], [6.327, 8.93, 20.982], [6.286, 7.184, 22.939], [4.027, 3.341, 17.435], [2.894, 1.567, 17.267], [6.282, 3.687, 22.937], [2.328, 5.439, 22.569], [4.467, 2.555, 15.22], [1.075, 1.932, 20.981], [8.646, 8.541, 17.778], [7.556, 6.407, 13.369], [6.326, 5.434, 20.981], [10.341, 7.037, 19.254], [1.076, 5.433, 20.983], [10.452, 3.767, 19.269], [1.147, 7.613, 15.535], [3.474, 0.19, 22.988], [9.048, 1.931, 21.173], [5.182, 7.229, 19.217], [1.037, 7.183, 22.944], [1.033, 0.189, 22.938], [0.004, 0.17, 19.31], [6.477, 5.344, 18.844], [5.024, 5.319, 17.397], [10.164, 0.183, 21.464], [2.216, 2.551, 13.162], [3.152, 3.57, 14.41], [6.122, 1.537, 15.642], [2.551, 0.308, 19.475], [8.469, 3.812, 11.012], [9.955, 9.677, 15.366], [2.206, 10.124, 15.226], [6.544, 9.379, 15.712], [7.927, 3.91, 14.402], [8.367, 5.774, 17.724], [3.481, 0.078, 16.36], [5.113, 0.001, 15.535], [8.279, 4.556, 12.692], [9.178, 8.683, 14.095], [10.05, 3.495, 10.392], [7.252, 2.406, 14.725], [6.914, 5.314, 14.807], [5.237, 3.638, 19.334], [3.717, 6.412, 13.379], [1.978, 5.347, 13.995], [7.529, 0.239, 16.322], [0.057, 9.952, 10.172]]}, "structure_after_r2SCAN": {"cell_angstrom": [10.5, 10.5, 28.0], "elements": "Si O O Si O O Si O O O O O O O O O O O Si Si O Si O O O O Si Si O O Si O O Si Si O Si O Si Si O O O O Si Si O O O O O O O Si Si O O O Si Si Si O O Si O O O Si O O O Si O Hf Hf O Hf O O O Hf O O Hf O O O O O O Hf Hf Hf O O O O Hf O Hf Hf O O Hf Hf O O Hf O Hf Hf O Hf O Hf O Hf O O O O O Hf O O Hf O O O Hf O O O O O O O O O O O Hf O Hf O Nb Al O Al O O Al Al O Al O O Al O O O O Nb O O O", "tags": "1101100101110010011011110110010001000101000001111001001000110110100010101112221221122122211212112222111212211222211211112211221211212112212211121111111111111111111111", "positions_angstrom": [[4.485, 10.07, 11.173], [3.373, 6.662, 9.557], [6.627, 9.704, 5.148], [10.01, 10.019, 11.634], [5.46, 6.215, 12.134], [6.718, 4.893, 7.342], [4.509, 2.993, 8.055], [5.871, 2.932, 8.89], [7.6, 8.615, 7.439], [0.65, 4.616, 16.78], [4.876, 8.597, 11.76], [7.318, 10.039, 9.631], [5.556, 5.339, 5.004], [1.045, 4.351, 5.665], [4.2, 9.824, 9.608], [8.348, 3.036, 8.005], [1.243, 9.675, 5.278], [7.603, 4.656, 9.912], [1.999, 6.412, 10.4], [0.204, 8.68, 6.055], [7.503, 7.535, 11.846], [7.317, 0.524, 10.934], [3.121, 0.208, 11.754], [0.927, 7.475, 9.893], [4.457, 6.346, 7.124], [7.614, 7.88, 14.333], [1.184, 8.59, 15.362], [7.862, 9.688, 6.224], [9.864, 2.401, 5.968], [1.546, 4.884, 10.145], [4.021, 10.445, 8.164], [7.293, 3.114, 5.556], [2.915, 6.08, 5.031], [1.002, 3.388, 9.662], [3.371, 5.82, 8.187], [4.822, 3.277, 6.475], [7.117, 3.914, 8.585], [7.68, 2.028, 10.73], [1.555, 5.878, 5.921], [6.018, 7.537, 11.245], [3.652, 4.265, 8.604], [3.831, 10.454, 5.044], [1.917, 5.953, 7.502], [3.85, 1.557, 8.254], [6.113, 4.17, 6.003], [1.929, 1.317, 11.75], [6.246, 7.641, 9.635], [9.591, 3.627, 15.057], [5.778, 0.476, 11.522], [1.891, 1.73, 5.897], [5.171, 9.845, 7.182], [0.49, 0.714, 12.116], [8.015, 0.734, 6.713], [0.844, 2.901, 6.401], [9.154, 6.406, 18.161], [9.223, 9.119, 5.546], [2.683, 10.059, 7.329], [0.941, 3.118, 8.015], [10.407, 8.508, 9.188], [7.495, 8.531, 9.037], [2.395, 0.167, 5.842], [2.503, 6.696, 11.951], [8.451, -0.106, 11.935], [8.362, 2.306, 6.534], [10.251, 8.668, 12.455], [4.749, 7.971, 5.125], [0.517, 7.113, 5.663], [4.431, 6.442, 5.51], [8.935, 7.864, 9.387], [0.293, 8.938, 7.662], [1.969, 2.266, 10.435], [5.069, 9.499, 5.583], [7.925, 6.451, 19.223], [9.657, 3.139, 17.069], [9.568, -0.665, 17.08], [4.091, 8.206, 20.823], [5.208, 6.458, 21.112], [6.573, -0.545, 22.584], [1.011, 8.896, 16.98], [4.089, 4.711, 20.823], [5.206, -0.543, 21.109], [3.025, 3.709, 15.936], [10.453, 1.22, 17.019], [7.872, 8.2, 22.212], [4.091, 1.209, 20.821], [2.78, 6.299, 18.23], [9.341, 4.704, 20.824], [6.617, 1.201, 20.626], [9.016, -0.549, 22.634], [4.463, 4.198, 13.119], [0.46, 5.244, 14.772], [2.623, 8.205, 22.216], [1.642, 4.646, 18.523], [3.767, 2.959, 22.636], [3.606, 8.478, 17.126], [2.764, 2.948, 18.533], [9.016, 2.949, 22.633], [5.206, 2.96, 21.109], [9.021, 6.453, 22.64], [7.868, 1.2, 22.21], [6.866, 1.06, 18.614], [8.189, -0.459, 18.625], [5.847, 1.398, 16.974], [2.62, 1.207, 22.211], [4.466, 6.606, 17.006], [1.324, 2.957, 22.585], [9.342, 8.2, 20.823], [2.078, 8.424, 18.612], [9.546, 6.322, 13.797], [10.46, 6.452, 21.115], [10.456, 2.952, 21.11], [1.371, 8.196, 20.632], [7.871, 4.701, 22.212], [5.682, -0.626, 18.995], [6.965, 8.289, 18.603], [3.772, 6.459, 22.642], [1.638, 1.075, 18.464], [6.19, 7.734, 16.784], [4.159, 6.586, 14.875], [7.956, 2.787, 18.12], [6.619, 8.199, 20.628], [6.579, 6.453, 22.586], [4.287, 2.689, 17.162], [3.088, 0.908, 16.888], [6.574, 2.955, 22.584], [2.62, 4.708, 22.215], [4.717, 1.998, 14.903], [1.367, 1.201, 20.628], [8.924, 7.841, 17.449], [7.547, 5.943, 13.161], [6.618, 4.702, 20.627], [10.609, 6.309, 18.902], [1.369, 4.701, 20.63], [10.706, 3.074, 18.91], [1.264, 6.994, 15.222], [3.766, -0.542, 22.634], [9.34, 1.2, 20.82], [5.464, 6.522, 18.908], [1.329, 6.452, 22.591], [1.325, -0.543, 22.585], [0.276, -0.551, 18.973], [6.766, 4.638, 18.503], [5.306, 4.636, 17.111], [10.456, -0.549, 21.11], [2.235, 2.148, 13.14], [3.405, 3.099, 14.194], [6.269, 0.955, 15.306], [2.815, -0.4, 19.111], [8.504, 3.513, 10.885], [10.124, 9.065, 15.064], [2.41, 9.457, 14.848], [6.704, 8.798, 15.463], [8.006, 3.425, 14.182], [8.628, 5.067, 17.391], [3.664, -0.592, 16.004], [5.298, -0.608, 15.202], [8.325, 4.129, 12.551], [9.284, 8.136, 13.766], [10.107, 3.279, 10.38], [7.447, 1.872, 14.512], [7.013, 4.83, 14.641], [5.522, 2.922, 19.005], [3.749, 5.968, 13.179], [2.127, 4.818, 13.776], [7.713, -0.376, 16.083], [-0.097, 9.875, 10.061]]}, "run_times": ["melt and quench of 2 cells with the learned potential PET-MAD, 64 runs (166 atoms): 2,433 to 7,485 s each on 4 vCPUs (AMD EPYC, Intel Xeon).", "r²SCAN relaxation, 128 runs (166 atoms): 93 to 1,123 s each on 16 vCPUs (AMD EPYC, Intel Xeon).", "HSE06 single point, 4 runs (166 atoms): 483 to 681 s each on 16 vCPUs (AMD EPYC)."]}